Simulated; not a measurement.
{"material": "amorphous Zn₄₈Al₂₆In₁₉Sn₇ oxide", "family": "amorphous oxide semiconductors", "design": {"base": "Zn", "second": "In", "second_percent": 19, "third": "Al", "third_percent": 26, "fourth": "Sn", "fourth_percent": 7}, "nominal_atomic_percent": {"Al": 11.33, "In": 8.28, "O": 56.43, "Sn": 3.05, "Zn": 20.92}, "method": "One cell of this glass, which learned potentials quenched from the melt and DFT then relaxed. One cell's values scatter about the glass's. Springs kept the hot anions from pairing. So fast a quench leaves more disorder than a real glass has, and the composition may really crystallise or unmix. VASP then calculated the cells in r²SCAN+rVV10 at one k-point, without spin. A cell counts as relaxed if no force is over 0.15 eV/Å. A learned potential proposes how the ions follow a strain or a field, and directions in which it slides are pinned. That can leave one cell's modulus a fifth too high. The moduli are Voigt's averages, an upper bound. Neighbours are counted within 1.32 times the cation's usual distance to its three nearest anions, and their means are over the cations. The mean bond length averages each kind of bond's median. The formation energy is from the elements' crystals and molecules, whose runs had their own cutoff and k-meshes, with no correction. The electrons' responses are plain r²SCAN's. ε∞ is from our DFT code, by perturbation theory on a 3×3×3 mesh, with the cells as VASP had relaxed them. The ions' part of κ is VASP's, with Born charges from a finite field at one k-point. The spectrum is VASP's, of independent electrons on a 3×3×3 mesh, with the empty bands raised by HSE06's shift. Tauc's line is fitted where α is 30,000 to 200,000 per cm, and no gap is given where it ends well below the cells' lowest transitions. The index is at 633 nm, from our DFT code's ε∞, with that spectrum's dispersion.", "check_against_measurements": {"summary": "Against measurements on dense films and bulk glasses of oxides and oxynitrides, this method's mean error, and its root-mean-square error in a change, were: density 1% low and 5% (45 cases); Young's modulus 18% low and 21% (29 cases); index 1% high and 3% (34 cases); dielectric constant κ 3% low and 37% (76 cases); Tauc gap 13% low and 23% (31 cases, and 1 with no value). Over amorphous materials of all sorts, they were 1% high and 2% for 50 bond lengths, and 1% high and 13% for 53 coordination numbers. No formation energy or thermal conductivity was compared. Those cases had ε∞ from VASP's finite field at one k-point, so the index and κ with our DFT code's ε∞ haven't been compared with measurements.", "properties": {"density": {"bar": "met", "least_change_taken_as_resolved": "12%"}, "Young's modulus": {"bar": "missed, with an error in a change of 21% (23% among films), against a bar of 11% and 64% for predicting no change", "least_change_taken_as_resolved": "26%"}, "refractive index": {"bar": "missed, with an error in a change of 4.1% among films, against a bar of 3.5% and 19% for predicting no change", "least_change_taken_as_resolved": "7%"}, "dielectric constant κ": {"bar": "missed, with an error in a change of 37% (45% among films), against a bar of 15% and 90% for predicting no change", "least_change_taken_as_resolved": "57%"}, "mean bond length": {"bar": "missed, with an error in a change of 2.7% among films, against a bar of 2% and 22% for predicting no change", "least_change_taken_as_resolved": "4%"}, "mean coordination number": {"bar": "missed, with an error in a change of 13% (15% among films), against a bar of 10% and 69% for predicting no change", "least_change_taken_as_resolved": "17%"}}}, "atoms_in_the_cell": {"Al": 12, "In": 8, "O": 57, "Sn": 3, "Zn": 21}, "density_g_per_cm3": 5.347, "youngs_modulus_gpa": 117.545, "mean_coordination": 4.682, "mean_bond_length_angstrom": 1.981, "formation_energy_ev_per_atom": -2.12, "static_dielectric_constant": 11.961, "refractive_index": 1.983, "bulk_modulus_gpa": 115.196, "shear_modulus_gpa": 44.192, "electronic_dielectric_constant": 3.786, "hse06_gap_between_levels_at_gamma_ev": 2.859, "failures": [], "structure_from_the_learned_potential": {"cubic_cell_side_angstrom": 10.66, "positions_angstrom": {"Al": [[9.888, 6.151, 6.212], [2.322, 10.076, 5.995], [9.379, 0.186, 1.801], [3.216, 2.672, 1.824], [5.226, 6.859, 7.113], [1.484, 0.369, 3.068], [0.705, 6.75, 9.795], [2.286, 3.331, 9.628], [2.887, 0.432, 8.651], [5.847, 7.23, 10.268], [10.288, 4.358, 9.042], [4.856, 2.662, 7.746]], "In": [[2.653, 5.989, 1.822], [0.174, 3.379, 1.701], [2.947, 8.071, 8.933], [7.538, 4.777, 8.204], [5.948, 1.574, 2.638], [9.299, 1.485, 4.669], [4.538, 4.458, 4.586], [8.159, 1.535, 8.091]], "O": [[0.726, 8.265, 8.896], [8.9, 3.285, 9.301], [7.643, 10.517, 1.845], [5.678, 10.641, 4.059], [10.158, 0.463, 8.464], [5.718, 8.481, 6.579], [0.803, 3.982, 10.455], [0.585, 9.644, 6.11], [4.542, 1.159, 8.68], [4.778, 6.431, 0.906], [9.012, 5.713, 4.733], [2.827, 9.835, 9.968], [1.941, 9.538, 2.287], [8.314, 9.023, 8.538], [6.719, 5.548, 9.985], [7.414, 0.81, 9.967], [3.544, 3.721, 8.28], [2.303, 0.561, 4.562], [2.487, 3.896, 5.38], [6.387, 7.873, 3.886], [6.399, 5.046, 3.734], [9.441, 2.186, 6.553], [0.998, 6.087, 6.057], [6.39, 2.894, 0.932], [9.338, 7.849, 6.373], [7.399, 7.678, 0.598], [9.859, 5.948, 9.872], [4.861, 2.595, 5.977], [9.467, 5.102, 7.524], [2.07, 6.079, 8.852], [1.073, 6.319, 3.349], [9.697, 1.736, 0.976], [3.569, 3.561, 0.275], [6.627, 5.898, 6.737], [3.324, 9.625, 7.529], [3.823, 6.202, 3.539], [1.9, 1.584, 9.628], [7.436, 2.268, 4.037], [6.484, 3.016, 8.218], [3.906, 5.995, 6.305], [5.822, 9.094, 9.882], [4.315, 2.834, 3.227], [4.385, 1.065, 1.255], [1.013, 3.677, 8.052], [9.097, 4.892, 1.901], [2.087, 4.067, 2.385], [3.049, 8.734, 5.069], [9.661, 8.313, 2.922], [4.764, 7.007, 8.803], [10.368, 0.306, 3.254], [1.514, 7.205, 0.607], [9.88, 9.789, 0.457], [6.754, 0.344, 7.063], [10.231, 3.237, 3.762], [8.445, 10.123, 5.013], [2.227, 1.05, 7.031], [1.774, 1.614, 1.88]], "Sn": [[10.146, 9.203, 7.746], [2.338, 4.981, 7.137], [7.76, 9.512, 10.458]], "Zn": [[0.468, 8.496, 1.642], [8.108, 2.577, 0.241], [2.324, 7.059, 4.696], [10.043, 8.974, 4.678], [0.515, 1.87, 7.34], [4.887, 8.951, 4.748], [7.204, 6.433, 4.959], [6.234, 1.244, 5.441], [0.271, 0.753, 10.259], [8.196, 4.115, 3.581], [8.383, 5.996, 0.472], [5.397, 9.892, 8.081], [7.353, 9.483, 3.474], [9.804, 6.4, 3.03], [3.056, 2.056, 5.374], [1.065, 4.48, 4.18], [5.598, 6.587, 2.668], [3.167, 10.296, 1.073], [5.32, 4.45, 0.264], [5.525, 1.391, 10.366], [7.544, 9.187, 6.534]]}}, "structure_relaxed_by_dft": {"cubic_cell_side_angstrom": 10.645, "positions_angstrom": {"Al": [[9.869, 6.143, 6.196], [2.316, 10.06, 5.993], [9.364, 0.186, 1.801], [3.213, 2.655, 1.822], [5.214, 6.85, 7.104], [1.486, 0.35, 3.064], [0.698, 6.749, 9.776], [2.282, 3.343, 9.611], [2.883, 0.438, 8.639], [5.828, 7.222, 10.26], [10.277, 4.354, 9.031], [4.849, 2.668, 7.74]], "In": [[2.653, 5.947, 1.795], [0.17, 3.376, 1.702], [2.94, 8.061, 8.94], [7.535, 4.778, 8.198], [5.943, 1.565, 2.631], [9.296, 1.48, 4.666], [4.532, 4.454, 4.584], [8.154, 1.535, 8.087]], "O": [[0.723, 8.261, 8.877], [8.896, 3.276, 9.293], [7.625, 10.516, 1.848], [5.671, 10.631, 4.057], [10.141, 0.461, 8.458], [5.711, 8.467, 6.569], [0.805, 3.997, 10.448], [0.578, 9.635, 6.098], [4.536, 1.162, 8.666], [4.757, 6.429, 0.9], [8.992, 5.702, 4.721], [2.801, 9.832, 9.956], [1.947, 9.5, 2.295], [8.3, 8.986, 8.542], [6.708, 5.549, 9.971], [7.406, 0.81, 9.956], [3.542, 3.727, 8.273], [2.304, 0.552, 4.554], [2.487, 3.881, 5.373], [6.375, 7.862, 3.877], [6.383, 5.04, 3.726], [9.423, 2.187, 6.545], [0.992, 6.068, 6.015], [6.379, 2.898, 0.939], [9.317, 7.84, 6.356], [7.382, 7.67, 0.608], [9.837, 5.945, 9.859], [4.871, 2.608, 5.971], [9.463, 5.097, 7.512], [2.051, 6.076, 8.815], [1.061, 6.312, 3.301], [9.69, 1.732, 0.984], [3.556, 3.581, 0.286], [6.618, 5.889, 6.732], [3.317, 9.607, 7.525], [3.803, 6.18, 3.525], [1.903, 1.596, 9.61], [7.435, 2.255, 4.021], [6.476, 3.016, 8.221], [3.91, 5.978, 6.291], [5.804, 9.081, 9.875], [4.309, 2.822, 3.231], [4.38, 1.08, 1.248], [1.017, 3.678, 8.044], [9.079, 4.867, 1.895], [2.078, 4.038, 2.394], [3.042, 8.716, 5.068], [9.62, 8.297, 2.915], [4.755, 6.998, 8.794], [10.357, 0.29, 3.251], [1.54, 7.199, 0.584], [9.869, 9.771, 0.465], [6.754, 0.337, 7.065], [10.222, 3.221, 3.767], [8.444, 10.114, 5.012], [2.229, 1.046, 7.018], [1.779, 1.58, 1.862]], "Sn": [[10.123, 9.196, 7.734], [2.336, 4.976, 7.111], [7.745, 9.5, 10.45]], "Zn": [[0.474, 8.458, 1.648], [8.1, 2.585, 0.254], [2.304, 7.062, 4.648], [10.037, 8.959, 4.663], [0.52, 1.873, 7.331], [4.878, 8.949, 4.741], [7.186, 6.424, 4.953], [6.241, 1.245, 5.447], [0.291, 0.744, 10.254], [8.175, 4.101, 3.58], [8.363, 5.982, 0.481], [5.387, 9.88, 8.069], [7.352, 9.46, 3.472], [9.772, 6.382, 3.017], [3.075, 2.048, 5.34], [1.06, 4.481, 4.187], [5.577, 6.587, 2.66], [3.158, 10.29, 1.073], [5.314, 4.445, 0.248], [5.525, 1.402, 10.343], [7.534, 9.161, 6.519]]}}, "run_times": ["r²SCAN response to a field in our DFT code, 4 runs (101 atoms): 24 to 31 s each on one H100."]}